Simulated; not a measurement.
{"formula": "ScPdBi", "space_group": "F-43m", "property": "Seebeck coefficient against doping and temperature", "of": {"carriers": "electrons"}, "method": {"name": "Boltzmann equation at a constant relaxation time, on r²SCAN's bands with spin–orbit coupling", "program": "The DFT code and BoltzTraP2 26.3.1", "known_error": "In our tests on 18 doped crystals with gaps under 1 eV in r²SCAN, it missed 76 measured coefficients by 24 μV/K in the median, and nine in ten by under 100."}, "notes": ["BoltzTraP2 interpolated the bands from 170 k-points that symmetry leaves distinct, and misses further points near the edges by about 1 meV.", "In an intermetallic compound of a transition metal, HSE06 can make the gap far too wide.", "The undoped values hang on the gap, and the coefficient above all on the assumption that electrons and holes have the same relaxation time.", "Each mass is that of one parabolic band with as many electrons and the same conductivity or Seebeck coefficient. Those are of the electrons alone, and count the undoped crystal's own among them.", "While one sign of carrier conducts, the coefficient depends on how the relaxation time changes with energy, and not on its length. The second set of values has scattering in proportion to the density of states, which in doped crystals missed measurements by more, nearly always falling short, and sometimes had the wrong sign.", "Doping only moves the Fermi level in the static crystal's bands, which is crude at 10²¹ per cm³. Phonon drag and polarons are left out, and whether the crystal can be so doped or so heated isn't calculated.", "The remaining notes are on the crystal's structure and ground state.", "The ground state's two gaps alone don't show whether spin–orbit coupling has inverted the bands.", "Without spin–orbit coupling, the gap in r²SCAN of a compound of Pb, Bi or Po can be far wider than the real one, as it is in PbTe and Bi₂Te₃."], "caution": "Some of these results are doubtful; see the notes after them.", "structure": {"cell": {"a": 6.469}, "sites": [["Sc", "4a", 0, 0, 0], ["Pd", "4c", 0.25, 0.25, 0.25], ["Bi", "4b", 0.5, 0.5, 0.5]], "relaxed_in": "r²SCAN", "starting_structure": "a calculated one from the Materials Project"}, "values": {"net_doping_per_cm3": [1e+18, 1e+19, 1e+20, 1e+21], "seebeck_coefficient_microvolt_per_K": {"300 K": [-21, -367, -232, -69], "600 K": [17, -33, -247, -124], "900 K": [5, -9, -136, -159]}, "seebeck_coefficient_with_scattering_by_density_of_states_microvolt_per_K": {"300 K": [271, -121, -202, -50], "600 K": [169, 160, -62, -90], "900 K": [130, 127, 77, -105]}, "conductivity_over_relaxation_time_1e18_per_ohm_m_s": {"300 K": [0.17, 0.35, 3.3, 36], "600 K": [2.1, 2.1, 3.9, 35], "900 K": [6.1, 6.1, 6.7, 34]}, "undoped_seebeck_coefficient_microvolt_per_K": {"300 K": 77, "600 K": 23, "900 K": 7}, "undoped_seebeck_coefficient_with_scattering_by_density_of_states_microvolt_per_K": {"300 K": 287, "600 K": 170, "900 K": 130}, "undoped_conductivity_over_relaxation_time_1e18_per_ohm_m_s": {"300 K": 0.18, "600 K": 2.1, "900 K": 6.1}, "undoped_carriers_of_each_sign_per_cm3": {"300 K": 1.8e+18, "600 K": 2.3e+19, "900 K": 6.8e+19}, "fermi_level_above_the_conduction_band_bottom_eV": {"300 K": [-0.11, -0.07, 0.0, 0.14], "600 K": [-0.14, -0.13, -0.05, 0.12], "900 K": [-0.16, -0.15, -0.1, 0.1]}, "conductivity_mass_in_electron_masses": {"300 K": [0.89, 0.89, 0.86, 0.79], "600 K": [0.83, 0.83, 0.82, 0.8], "900 K": [0.82, 0.82, 0.82, 0.83]}, "seebeck_mass_in_electron_masses": {"300 K": [2.8, 2.8, 2.7, 2.4], "600 K": [2.5, 2.5, 2.5, 2.4], "900 K": [2.4, 2.4, 2.4, 2.3]}, "highest_power_factor_over_relaxation_time_1e10_W_per_m_K2_s": {"300 K": 21, "600 K": 54, "900 K": 87}, "doping_at_that_power_factor_per_cm3": {"300 K": 3e+20, "600 K": 8e+20, "900 K": 1e+21}, "seebeck_coefficient_at_that_power_factor_microvolt_per_K": {"300 K": -141, "600 K": -140, "900 K": -159}, "gap_of_these_bands_eV": 0.17}, "ground_state": {"method": "r²SCAN", "program": "dft", "energy_above_hull_meV_per_atom": 0, "magnetic_order": "none"}, "notes_on_the_results": {"notes": ["The undoped crystal's own electrons and holes change the coefficient by 10 μV/K or more up to 10¹⁹ per cm³ at 300 K, up to 10²⁰ at 600 K and up to 10²⁰ at 900 K, and the second set's often at heavier doping and lower temperature too. Those values, of which some even have their sign reversed, hang on the gap, and on giving electrons and holes the same relaxation time. HSE06 gives these bands a gap of 0.24 eV.", "The bands have a gap of 0.17 eV, against a gap of 0.25 eV without spin–orbit coupling.", "Within 0.3 eV of their bottom, the conduction bands have minima at X (3 valleys). Valleys with a barrier of under 15 meV between them count as one.", "The highest power factor is sought among the dopings of 10¹⁷ to 10²¹ per cm³ that give the coefficient the carriers' own sign, and leave the Fermi level within 0.5 eV of the gap. At 900 K it is still rising at one of those limits."]}, "run_times": {"this_property": ["r²SCAN+SOC single point with band energies, 4 runs (3 atoms, 7×7×7 k-mesh): from 8 s (bands at 6 k-points) to 14 s (bands at 83 k-points) on 4 vCPUs (AMD EPYC), summing to 45 s.", "BoltzTraP2, band interpolation and Boltzmann transport (3 atoms, 12 bands, 170 irreducible k-points): 18 s on 4 vCPUs (AMD EPYC).", "BoltzTraP2, band interpolation and search for valleys (3 atoms, 12 bands, 170 irreducible k-points): 22 s on 4 vCPUs (Intel Xeon).", "Together these used 5.7 vCPU-minutes."]}}